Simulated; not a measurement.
{"guest": "Sn", "face": "NiSi(111)", "about": "Sn in place of Si, from the face inwards. That bears on whether it gathers at the face of a growing film of NiSi, or is buried in it. The face was cut from the crystal with a = 5.16, b = 3.36, c = 5.60 Å, with Ni and Si outermost.", "method": "Plane-wave PAW DFT in VASP 6.6.1, with its usual datasets at 450 eV. rev-vdW-DF2 made the structures, from the proposals of the learned potential PET-MAD. RPBE, BEEF-vdW and r²SCAN+rVV10 are single points on those, with all lengths scaled to each one's own lattice. The face is an ideal one, in a small cell with no other defect, and energies are electronic unless they say otherwise. The slab is Ni36Si40, 10.7 Å thick with its lowest 26 atoms held, in a cell of 0.77 nm² by 24.3 Å. Its k-mesh is 2×3 shifted for structures and 4×5 shifted for energies, which are extrapolated from a Gaussian smearing of 0.2 eV, and have a dipole correction. The slab's runs have no spin, and each state was tested for a magnet from one start in rev-vdW-DF2. As the clean slab relaxed, an atom moved by 0.33 Å from the ideal cut. Against rev-vdW-DF2's, lengths are +1.0% in RPBE, +0.5% in BEEF-vdW, -0.8% in r²SCAN+rVV10. The guest is counted from solid α-Sn, and the atom that it replaces from solid Si, which needn't be in equilibrium with this compound.", "search": "One Si atom was replaced in each of 4 of its planes. At each site, PET-MAD relaxed 32 starts up to 1.5 Å off the site, and DFT the lowest one or two that stayed within 2.4 Å of it and left the other atoms on theirs. Any structure in which whole planes of the film had slid was set aside, even if lower, since these values are for the unfaulted film. The guest may be lower between the atoms, on top of the face, or where a neighbour has filled the site, none of which is sought here, and nor is any barrier.", "known_errors": ["Our check against measurements, mostly quoted ones, had only lone atoms in pure metals, with no halogen and only two on a lattice site. It added the interstitials' zero-point energies. For the deepest H's energy against the enthalpy of solution in the bulk, in 14 cases (H), rev-vdW-DF2 was off by a mean 0.11 eV (24% of their mean size), and by 21% in the changes between them, which met our mark. The first figure is 42% in RPBE, 52% in BEEF-vdW and 23% in r²SCAN+rVV10. For the face's state against the deepest, beside the enthalpy of segregation, in 15 cases (C, S, Si and H), rev-vdW-DF2 was off by a mean 0.29 eV (23% of their mean size), and by 56% in the changes between them, which missed our mark. The first figure is 25% in RPBE, 25% in BEEF-vdW and 30% in r²SCAN+rVV10. Those on a lattice site were off by 0.70 eV (50%) and 0.75 eV (79%), against measurements that we had marked beforehand as weak.", "In random samples, the differences between a case's states and tops moved by a mean 0.01 eV (1% of their mean size) and at most 0.10 eV, in 174 cases, with two more k-points each way in rev-vdW-DF2. Lone atoms' formation energies then moved by a mean 0.01 eV (1% of their mean size) and at most 0.14 eV, in 171 cases. The Bader charges' grid wasn't tested.", "Our DFT code, a second code with its own datasets, differed on the energies between states and tops by a mean 0.02 eV (1% of their mean size) and at most 0.14 eV, in 122 cases, and in r²SCAN+rVV10 by a mean 0.02 eV (1% of their mean size) and at most 0.15 eV, in 122 cases. It didn't repeat the formation energies.", "On lattice sites, a larger slab moved those differences in rev-vdW-DF2 by a mean 0.11 eV (13% of their mean size) and at most 0.53 eV, in 18 cases, and the formation energies by a mean 0.09 eV (5% of their mean size) and at most 0.59 eV, in 20 cases.", "Between the atoms, a larger slab moved those differences in rev-vdW-DF2 by a mean 0.08 eV (4% of their mean size) and at most 0.37 eV, in 9 cases, and the formation energies by a mean 0.05 eV (4% of their mean size) and at most 0.20 eV, in 9 cases.", "With three times the starts, on the same potential, 1 of 119 states and 1 of 15 tops were new or over 0.05 eV lower."], "sites": [{"site_under_the_outermost_atoms_Å": 0.0, "the_guest_lies": "in the site", "formation_energy_eV": {"rev-vdW-DF2": -0.38, "RPBE": -0.31, "BEEF-vdW": -0.43, "r²SCAN+rVV10": -0.3, "range": "0.13 eV, 37% of their mean size", "signs": "agree"}, "energy_over_that_at_4.9_Å_eV": {"rev-vdW-DF2": -1.58, "RPBE": -1.58, "BEEF-vdW": -1.67, "r²SCAN+rVV10": -1.61, "range": "0.09 eV, 6% of their mean size", "signs": "agree"}, "in_rev-vdW-DF2": {"move_off_the_site_Å": 0.68, "height_over_the_clean_face's_outermost_atoms_Å": 0.62, "nearest_neighbours_Å": {"Ni": [2.66, 2.68, 2.71, 2.76], "Si": [2.9, 3.24]}, "bader_charge_e": 0.41, "largest_move_of_a_film_atom_Å": 0.1, "it_and_its_neighbours_Å": "Sn 0.00 0.00 0.62; Ni 0.83 -2.26 -0.51; Ni -2.52 0.01 -0.29; Ni 1.80 0.03 -1.41; Ni -0.56 1.39 -1.70; Si -1.52 -2.14 -0.61; Si 0.24 3.10 -0.29"}}, {"site_under_the_outermost_atoms_Å": 0.3, "the_guest_lies": "in the site", "formation_energy_eV": {"rev-vdW-DF2": -0.22, "RPBE": -0.17, "BEEF-vdW": -0.26, "r²SCAN+rVV10": -0.19, "range": "0.09 eV, 43% of their mean size", "signs": "agree"}, "energy_over_that_at_4.9_Å_eV": {"rev-vdW-DF2": -1.43, "RPBE": -1.44, "BEEF-vdW": -1.5, "r²SCAN+rVV10": -1.49, "range": "0.07 eV, 5% of their mean size", "signs": "agree"}, "in_rev-vdW-DF2": {"move_off_the_site_Å": 0.57, "height_over_the_clean_face's_outermost_atoms_Å": 0.25, "nearest_neighbours_Å": {"Ni": [2.51, 2.58, 2.72, 2.94], "Si": [2.72]}, "bader_charge_e": 0.38, "largest_move_of_a_film_atom_Å": 0.17, "it_and_its_neighbours_Å": "Sn 0.00 0.00 0.25; Ni 2.28 0.92 -0.25; Ni 0.11 2.47 -0.48; Si -2.57 -0.72 -0.30; Ni -0.87 -1.64 -1.73; Ni 0.13 0.70 -2.60"}}, {"site_under_the_outermost_atoms_Å": 2.5, "the_guest_lies": "in the site", "formation_energy_eV": {"rev-vdW-DF2": 1.16, "RPBE": 1.23, "BEEF-vdW": 1.2, "r²SCAN+rVV10": 1.27, "range": "0.11 eV, 9% of their mean size", "signs": "agree"}, "energy_over_that_at_4.9_Å_eV": {"rev-vdW-DF2": -0.05, "RPBE": -0.04, "BEEF-vdW": -0.04, "r²SCAN+rVV10": -0.03, "range": "0.02 eV, of values near zero", "signs": "too near zero to tell"}, "in_rev-vdW-DF2": {"move_off_the_site_Å": 0.19, "height_over_the_clean_face's_outermost_atoms_Å": -2.3, "nearest_neighbours_Å": {"Ni": [2.45, 2.5, 2.5, 2.53, 2.54, 2.55], "Si": [2.81, 2.88]}, "bader_charge_e": 0.56, "largest_move_of_a_film_atom_Å": 0.42, "it_and_its_neighbours_Å": "Sn 0.00 0.00 -2.30; Ni -0.26 0.16 0.14; Ni 1.79 0.06 -4.03; Ni -2.47 0.05 -2.68; Ni 1.74 1.68 -1.54; Ni -0.63 1.46 -4.27; Ni 0.79 -2.34 -2.96; Si -1.54 -2.18 -3.16; Si 0.65 -2.11 -0.45"}}, {"site_under_the_outermost_atoms_Å": 4.9, "the_guest_lies": "in the site", "formation_energy_eV": {"rev-vdW-DF2": 1.21, "RPBE": 1.28, "BEEF-vdW": 1.24, "r²SCAN+rVV10": 1.3, "range": "0.09 eV, 7% of their mean size", "signs": "agree"}, "in_rev-vdW-DF2": {"move_off_the_site_Å": 0.14, "height_over_the_clean_face's_outermost_atoms_Å": -4.81, "nearest_neighbours_Å": {"Ni": [2.47, 2.47, 2.48, 2.51, 2.51, 2.55], "Si": [2.79, 2.82]}, "bader_charge_e": 0.55, "largest_move_of_a_film_atom_Å": 0.3, "it_and_its_neighbours_Å": "Sn 0.00 0.00 -4.81; Ni 1.81 0.04 -6.50; Ni -0.06 0.21 -2.35; Ni -2.45 0.03 -5.17; Ni -0.61 1.45 -6.77; Ni 1.73 1.66 -4.07; Ni 0.81 -2.32 -5.47; Si 0.70 -2.05 -3.06; Si -1.55 -2.17 -5.71"}}], "run_times": ["rev-vdW-DF2 single points on a crystal at several volumes in VASP, 3 runs (2 to 8 atoms): 395 to 1,259 s each on 16 vCPUs (AMD EPYC).", "RPBE single points on a crystal at several volumes in VASP, 3 runs (2 to 8 atoms): 23 to 200 s each on 16 vCPUs (AMD EPYC, Intel Xeon).", "BEEF-vdW single points on a crystal at several volumes in VASP, 3 runs (2 to 8 atoms): 395 to 592 s each on 16 vCPUs (AMD EPYC, Intel Xeon).", "r²SCAN+rVV10 single points on a crystal at several volumes in VASP, 3 runs (2 to 8 atoms): 303 to 719 s each on 16 vCPUs (AMD EPYC).", "a search with the learned potential PET-MAD, 5 runs (76 atoms): 50 to 66 s each on 16 vCPUs (AMD EPYC, Intel Xeon).", "rev-vdW-DF2 relaxation of a slab in VASP, with the learned potential PET-MAD choosing the steps, 6 runs (76 atoms): 412 to 820 s each on 16 vCPUs (AMD EPYC, Intel Xeon).", "rev-vdW-DF2 single point on a slab in VASP, with Bader's charges by critic2, 5 runs (76 atoms): 637 to 939 s each on 16 vCPUs (AMD EPYC).", "RPBE, BEEF-vdW and r²SCAN+rVV10 single points on a slab in VASP, 5 runs (76 atoms): 2,994 to 4,101 s each on 16 vCPUs (AMD EPYC, Intel Xeon).", "rev-vdW-DF2 test for spin in VASP, 5 runs (76 atoms): 1,894 to 5,524 s each on 16 vCPUs (AMD EPYC, Intel Xeon)."]}